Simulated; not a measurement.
{"material": "amorphous SiO₂/largely crystalline HfO₂ with an oxide layer of 75% Nb and 25% Sr", "family": "dipole layers between amorphous silica and largely crystalline hafnia", "design": {"dopant": "Sr", "codopant": "Nb", "share": 75}, "added_cations_1e14_per_cm2": {"Nb": 5.44, "Sr": 1.81}, "method": "Learned potentials made this structure. NEP89 quenched the two films, and PET-MAD relaxed them, and then, with every mass set to 25 u, melted the middle of the stack at 5000 K, held it at 3200 K for 4.5 ps, cooled it to 1400 K in 9 ps and then to 100 K, and relaxed it. r²SCAN at 500 eV (PAW, Γ point, dipole correction) then relaxed it for up to 12 steps, towards 0.12 eV/Å. Atoms tagged 0 stayed where the potentials put them, and those tagged 2 moved as one body. The undoped stacks' and crystalline oxides' values were calculated beforehand in the DFT code, with the same PAW files. A threshold shift is the vacuum step of a blank, which is the same stack with a layer of HfO₂, less this stack's.", "check_against_measurements": "This method missed its check: for six elements, differences between mean shifts were 0.32 V off, where 0.25 was allowed and predicting no change gives 0.44. That supports a large change's direction, and not its size. The other quantities are unchecked. No measured shift was compared for Nb. Measured with Sr alone, in other stacks: the most negative of five caps of unknown dose (Kirsch et al., Applied Physics Letters, 2008), whose shifts were 0.25 to 0.6 V in size (Sivasubramani et al., VLSI Symposium 2007).", "limits": "There is no silicon channel, gate metal or fixed charge, and the layer was put at the interface by hand. The potentials have no explicit long-range electrostatics. PET-MAD's energies favour large dipoles more than r²SCAN's do, so it probably exaggerates differences between layers. The slab's free faces can set its gap. The melt's height is fixed by an assumed volume for each oxide, which the added thickness mostly repeats.", "note": "This is one small glass. Its step scatters from glass to glass by 0.6 to 1.2 V, depending on the layer, so only the mean of many is a prediction. A state's shares are as the DFT code divides it among the atoms, and another division would give other shares.", "zero_of_the_shifts": "The blank only adds HfO₂ to HfO₂, which should shift nothing, yet its vacuum step lies 0.26 ± 0.05 V from that of the stack with no layer, for an unknown cause. So the zero of these shifts is unsure by about that much, and those from the blank were mostly more negative than the measured ones.", "threshold_shift_of_all_cells_V": {"mean": -0.516, "standard_error": 0.071, "cells": 128, "mean_from_the_stack_with_no_layer": -0.252}, "r2SCAN": {"vacuum_step_hafnia_less_silica_eV": -1.196, "slab_gap_eV": 3.747, "highest_filled_state_shares": {"Si": 0.0, "O": 0.95, "Hf": 0.04, "Nb": 0.0, "Sr": 0.0}, "lowest_empty_state_shares": {"Si": 0.0, "O": 0.31, "Hf": 0.08, "Nb": 0.61, "Sr": 0.0}, "threshold_shift_V": -0.045, "largest_force_left_eV_per_angstrom": 0.094, "dopants": {"Nb": {"effective_coordination_number": 4.57, "oxygen_bond_angstrom": 1.92, "share_of_its_oxygens_on_Si": 0.29, "share_of_its_oxygens_on_Hf": 0.64}, "Sr": {"effective_coordination_number": 4.79, "oxygen_bond_angstrom": 2.547, "share_of_its_oxygens_on_Si": 0.55, "share_of_its_oxygens_on_Hf": 0.45}}, "Si_O_Si_bridges": 40, "oxygens_on_one_Si": 16, "O_O_bonds": 0}, "structure_from_the_learned_potentials": {"cell_angstrom": [10.5, 10.5, 30.0], "elements": "Si Si O O O O Si Si O Si Si Si O O Si O O O O O Si Si Si O Si Si O O Si Si O Si O O O O O Si Si O O O O O O O O O O O Si O Si O O O Si O O O Si O O O O O O O O Si Si O O O O O Hf Hf Hf O O O Hf O O O O O Hf O Hf O Hf O O O O Hf O O Hf O Hf Hf Hf O O Hf Hf O Hf O O O O O Hf O O O O O Hf Hf Hf O Hf O Hf O O O O O O Hf O O O O O Hf O Hf O O Nb Nb O Nb O O O O O Sr Nb O O O O Nb O Sr Nb O O O O", "tags": "1110111010001000001010101001111100010000111001100100101001011110011001011121111112121222212121211222122211121122221211122121211222111122222211211111111111111111111111111", "positions_angstrom": [[0.0, 3.485, 11.795], [8.236, 0.955, 9.363], [2.152, 5.838, 9.805], [2.651, 1.291, 7.378], [0.561, 1.794, 18.682], [7.559, 10.099, 12.052], [4.313, 7.667, 12.036], [8.625, 1.405, 6.269], [4.721, 6.265, 11.377], [2.862, 2.906, 7.309], [1.826, 6.92, 8.662], [10.411, 3.842, 6.219], [5.715, 0.242, 18.667], [6.499, 3.457, 7.542], [7.624, 4.631, 7.586], [4.256, 3.054, 6.387], [7.015, 5.874, 6.762], [8.949, 10.359, 5.846], [5.789, 8.346, 12.434], [7.37, 8.236, 5.721], [0.202, 0.429, 11.199], [3.783, 0.12, 7.416], [2.524, 4.28, 10.096], [3.461, 9.398, 6.385], [7.339, 8.491, 11.853], [7.291, 8.768, 8.927], [8.755, 1.414, 7.912], [2.449, 8.816, 18.12], [9.957, 1.375, 17.507], [7.745, 3.899, 10.421], [10.475, 1.88, 11.861], [4.967, 4.721, 11.817], [2.096, 7.242, 5.516], [6.136, 8.044, 8.037], [7.091, 1.838, 5.783], [4.521, 2.576, 15.162], [9.135, 4.276, 7.132], [0.604, 6.722, 6.003], [6.324, 7.329, 6.573], [3.176, 3.6, 8.767], [4.861, 5.051, 15.964], [10.394, 9.977, 12.483], [7.707, 2.304, 10.085], [7.843, 4.937, 9.15], [9.776, 2.42, 5.637], [7.384, 7.988, 10.325], [1.554, 8.382, 9.318], [1.421, 3.504, 6.802], [3.222, 7.095, 7.838], [1.116, 3.721, 10.632], [3.409, 7.758, 6.36], [8.639, 8.682, 7.968], [8.175, 8.549, 15.856], [4.869, 7.239, 5.852], [3.492, 8.627, 11.051], [10.0, 7.893, 5.738], [8.78, 8.806, 6.319], [1.686, 0.112, 10.589], [7.026, 10.352, 9.175], [6.378, 4.228, 11.219], [4.185, 4.163, 14.763], [5.033, 4.498, 13.412], [0.273, 4.099, 13.258], [5.224, 0.85, 7.191], [3.758, 9.966, 8.877], [0.708, 7.295, 16.12], [3.654, 3.99, 11.218], [0.204, 5.249, 5.382], [0.657, 6.54, 7.62], [2.63, 9.436, 9.951], [5.748, 2.313, 6.67], [9.075, 4.14, 11.325], [2.332, 9.61, 15.529], [4.484, 2.607, 18.928], [7.898, 2.603, 24.612], [7.749, 9.24, 17.243], [9.765, 7.945, 20.445], [4.497, 4.369, 20.381], [0.943, 3.456, 15.166], [8.224, 5.64, 17.971], [8.472, 7.849, 12.763], [2.648, 6.108, 24.606], [2.457, 7.64, 19.904], [10.34, 2.606, 24.555], [3.177, 0.859, 17.271], [7.9, 6.102, 24.607], [2.642, 9.607, 24.61], [10.294, 7.859, 22.598], [9.045, 7.855, 24.185], [1.183, 9.242, 20.875], [6.458, 9.603, 23.085], [9.425, 10.136, 20.089], [9.046, 0.852, 24.187], [3.94, 6.443, 20.549], [7.571, 4.35, 22.796], [1.837, 1.698, 14.539], [8.426, 1.247, 18.05], [3.792, 0.854, 24.185], [5.044, 0.853, 22.6], [7.573, 0.851, 22.799], [4.366, 9.509, 17.676], [5.045, 7.852, 22.598], [3.792, 7.856, 24.182], [3.794, 4.355, 24.187], [0.647, 0.724, 20.448], [3.963, 9.083, 20.14], [5.771, 2.66, 20.971], [1.208, 6.108, 23.079], [5.018, 8.888, 14.499], [7.796, 8.113, 19.852], [6.458, 6.102, 23.084], [7.572, 7.854, 22.797], [5.044, 4.353, 22.602], [10.296, 0.854, 22.599], [0.07, 7.678, 18.62], [10.341, 6.107, 24.552], [5.639, 7.857, 20.491], [9.532, 9.211, 15.134], [10.478, 10.326, 17.299], [2.322, 7.858, 22.791], [2.323, 0.857, 22.794], [6.316, 9.845, 20.927], [6.457, 2.6, 23.085], [7.698, 4.996, 19.725], [1.206, 9.608, 23.08], [5.594, 5.023, 18.756], [4.791, 0.912, 20.407], [10.336, 9.608, 24.554], [1.209, 2.606, 23.082], [2.647, 2.607, 24.611], [5.459, 7.813, 18.473], [9.176, 6.004, 20.607], [5.095, 10.366, 16.005], [4.581, 7.874, 16.233], [5.083, 9.603, 24.553], [9.045, 4.352, 24.182], [5.089, 2.603, 24.559], [5.091, 6.107, 24.558], [7.894, 9.603, 24.618], [2.323, 4.356, 22.796], [2.141, 3.314, 16.935], [0.194, 4.435, 20.39], [10.295, 4.352, 22.597], [7.67, 10.019, 19.067], [4.085, 0.02, 13.744], [8.292, 1.164, 14.226], [3.362, 0.96, 15.186], [4.709, 6.238, 17.438], [8.522, 7.004, 15.885], [8.786, 10.11, 13.539], [7.081, 9.066, 14.723], [0.843, 2.605, 21.09], [1.15, 6.344, 20.903], [3.067, 6.303, 18.097], [2.745, 1.005, 20.001], [10.12, 6.578, 13.909], [9.928, 6.071, 17.278], [10.256, 4.981, 15.797], [2.58, 3.974, 19.812], [3.725, 7.631, 13.521], [0.311, 4.957, 18.449], [2.663, 2.464, 18.459], [6.373, 5.956, 21.005], [6.82, 1.611, 16.147], [1.13, 8.969, 16.736], [8.918, 3.537, 20.01], [10.083, 2.287, 16.22], [2.633, 4.439, 14.592], [9.536, 0.277, 10.075]]}, "structure_after_r2SCAN": {"cell_angstrom": [10.5, 10.5, 30.0], "elements": "Si Si O O O O Si Si O Si Si Si O O Si O O O O O Si Si Si O Si Si O O Si Si O Si O O O O O Si Si O O O O O O O O O O O Si O Si O O O Si O O O Si O O O O O O O O Si Si O O O O O Hf Hf Hf O O O Hf O O O O O Hf O Hf O Hf O O O O Hf O O Hf O Hf Hf Hf O O Hf Hf O Hf O O O O O Hf O O O O O Hf Hf Hf O Hf O Hf O O O O O O Hf O O O O O Hf O Hf O O Nb Nb O Nb O O O O O Sr Nb O O O O Nb O Sr Nb O O O O", "tags": "1110111010001000001010101001111100010000111001100100101001011110011001011121111112121222212121211222122211121122221211122121211222111122222211211111111111111111111111111", "positions_angstrom": [[0.037, 3.483, 11.806], [8.239, 0.96, 9.368], [2.144, 5.832, 9.8], [2.651, 1.291, 7.378], [0.735, 1.889, 18.694], [7.627, 10.132, 12.072], [4.365, 7.742, 12.074], [8.625, 1.405, 6.269], [4.763, 6.34, 11.405], [2.862, 2.906, 7.309], [1.826, 6.92, 8.662], [10.411, 3.842, 6.219], [5.892, 0.384, 18.682], [6.499, 3.457, 7.542], [7.624, 4.631, 7.586], [4.256, 3.054, 6.387], [7.015, 5.874, 6.762], [8.949, 10.359, 5.846], [5.845, 8.418, 12.451], [7.37, 8.236, 5.721], [0.22, 0.433, 11.189], [3.783, 0.12, 7.416], [2.556, 4.287, 10.106], [3.461, 9.398, 6.385], [7.395, 8.526, 11.868], [7.291, 8.768, 8.927], [8.755, 1.414, 7.912], [2.597, 8.915, 18.126], [10.13, 1.461, 17.523], [7.774, 3.909, 10.428], [10.477, 1.877, 11.867], [5.018, 4.792, 11.821], [2.096, 7.242, 5.516], [6.136, 8.044, 8.037], [7.091, 1.838, 5.783], [4.652, 2.701, 15.202], [9.135, 4.276, 7.132], [0.604, 6.722, 6.003], [6.324, 7.329, 6.573], [3.176, 3.6, 8.767], [4.999, 5.182, 15.973], [10.452, 9.966, 12.466], [7.712, 2.315, 10.083], [7.843, 4.937, 9.15], [9.776, 2.42, 5.637], [7.412, 8.017, 10.337], [1.572, 8.373, 9.345], [1.421, 3.504, 6.802], [3.222, 7.095, 7.838], [1.174, 3.694, 10.662], [3.409, 7.758, 6.36], [8.639, 8.682, 7.968], [8.29, 8.647, 15.895], [4.869, 7.239, 5.852], [3.515, 8.676, 11.086], [10.0, 7.893, 5.738], [8.78, 8.806, 6.319], [1.699, 0.135, 10.564], [7.026, 10.352, 9.175], [6.423, 4.274, 11.232], [4.306, 4.278, 14.794], [5.11, 4.595, 13.416], [0.334, 4.11, 13.262], [5.224, 0.85, 7.191], [3.758, 9.966, 8.877], [0.839, 7.363, 16.11], [3.711, 4.055, 11.214], [0.204, 5.249, 5.382], [0.657, 6.54, 7.62], [2.644, 9.445, 9.963], [5.748, 2.313, 6.67], [9.12, 4.138, 11.312], [2.468, 9.724, 15.575], [4.653, 2.732, 18.964], [8.048, 2.776, 24.636], [7.878, 9.408, 17.249], [9.943, 8.074, 20.452], [4.662, 4.53, 20.412], [1.075, 3.542, 15.167], [8.397, 5.583, 17.995], [8.513, 7.863, 12.774], [2.798, 6.28, 24.63], [2.633, 7.788, 19.923], [10.49, 2.779, 24.579], [3.352, 0.969, 17.312], [8.05, 6.274, 24.632], [2.791, 9.78, 24.634], [10.444, 8.031, 22.623], [9.194, 8.028, 24.209], [1.36, 9.381, 20.876], [6.608, 9.776, 23.109], [9.603, 10.267, 20.121], [9.195, 1.025, 24.211], [4.108, 6.601, 20.586], [7.721, 4.522, 22.82], [1.986, 1.802, 14.537], [8.606, 1.374, 18.085], [3.942, 1.027, 24.209], [5.194, 1.026, 22.625], [7.723, 1.023, 22.823], [4.52, 9.638, 17.713], [5.194, 8.025, 22.622], [3.942, 8.028, 24.206], [3.944, 4.528, 24.211], [0.817, 0.87, 20.478], [4.145, 9.237, 20.113], [5.97, 2.842, 20.99], [1.358, 6.28, 23.103], [5.12, 8.991, 14.53], [7.967, 8.257, 19.855], [6.608, 6.274, 23.108], [7.722, 8.027, 22.821], [5.194, 4.526, 22.626], [10.445, 1.027, 22.624], [0.197, 7.786, 18.599], [10.491, 6.28, 24.576], [5.817, 8.008, 20.505], [9.644, 9.261, 15.136], [10.62, 10.411, 17.302], [2.472, 8.031, 22.815], [2.473, 1.03, 22.818], [6.483, 10.005, 20.951], [6.607, 2.773, 23.109], [7.858, 5.084, 19.788], [1.355, 9.78, 23.104], [5.753, 5.158, 18.795], [4.965, 1.077, 20.413], [10.486, 9.78, 24.579], [1.359, 2.779, 23.106], [2.797, 2.78, 24.635], [5.64, 7.931, 18.491], [9.328, 6.139, 20.617], [5.25, 10.482, 16.024], [4.708, 8.003, 16.274], [5.233, 9.776, 24.577], [9.195, 4.524, 24.207], [5.239, 2.776, 24.583], [5.24, 6.28, 24.582], [8.043, 9.776, 24.642], [2.473, 4.529, 22.82], [2.289, 3.384, 16.948], [0.353, 4.579, 20.418], [10.445, 4.525, 22.621], [7.843, 10.161, 19.097], [4.214, 0.138, 13.79], [8.39, 1.206, 14.255], [3.498, 1.08, 15.235], [4.874, 6.367, 17.464], [8.621, 7.101, 16.003], [8.861, 10.157, 13.551], [7.19, 9.1, 14.743], [1.031, 2.757, 21.105], [1.289, 6.526, 20.914], [3.246, 6.435, 18.144], [2.924, 1.152, 20.043], [10.194, 6.644, 13.928], [10.071, 6.145, 17.305], [10.376, 5.056, 15.812], [2.756, 4.121, 19.824], [3.799, 7.734, 13.568], [0.501, 5.058, 18.471], [2.82, 2.607, 18.502], [6.535, 6.12, 21.032], [6.978, 1.741, 16.207], [1.262, 9.031, 16.75], [9.105, 3.644, 20.074], [10.245, 2.361, 16.227], [2.747, 4.555, 14.63], [9.545, 0.285, 10.071]]}, "run_times": ["melt and quench of 2 cells with the learned potential PET-MAD, 64 runs (169 atoms): 2,205 to 4,944 s each on 4 vCPUs (AMD EPYC, Intel Xeon).", "r²SCAN relaxation, 128 runs (169 atoms): 111 to 1,099 s each on 16 vCPUs (AMD EPYC, Intel Xeon).", "HSE06 single point, 4 runs (169 atoms): 455 to 618 s each on 16 vCPUs (AMD EPYC)."]}